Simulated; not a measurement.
{"property": "formation energy and charge levels of a defect in a 2D semiconductor or insulator", "host": "monolayer WS₂ (2H) under 4% biaxial tension", "formula": "WS2", "defect": "S on a site of W", "symbol": "S_W", "series": ["Atoms on a site of W, in monolayer WS₂ under 4% biaxial tension, with what is put in changing", "S_W in monolayer WS₂, with the biaxial strain changing"], "method": "Plane-wave PAW DFT in our DFT code, on a free-standing monolayer that repeats only in its plane, with no symmetry and no vibrations. r²SCAN+rVV10 made 75 rough relaxations in a cell of 48 sites at one k-point, from different sites, remade bonds, random moves and net spins, and from the lowest neutral shapes among 120 relaxations in the learned potential PET-MAD and in another. r²SCAN+rVV10 relaxed the lowest few at each charge in the main cell of 108 sites at Γ, and HSE06, which has no dispersion here, relaxed the lowest few of those, and each charge's shape at the next. r²SCAN+rVV10 also tried HSE06's lowest. rev-vdW-DF2 relaxed only r²SCAN+rVV10's lowest, or failing that HSE06's. Each of these three functionals has its own lattice, which is strained and held. Forces were brought under 0.025 eV/Å. The charges from −2 to +2 were tried. The screened hybrid is a single point on HSE06's structure. It is r²SCAN with a share of exact exchange that follows the sheet's calculated screening, from 6% at short range to 100% at long range. Spin–orbit coupling is only in the values that name it, which are single points with any moment along the normal. Each listed charge's lowest state in the main cell was tested by our DFT code's search for lower electronic states. A charged cell is corrected to a lone defect by our own form of the dielectric-slab correction (after Komsa and others, Phys. Rev. X 4, 031044), with r²SCAN+rVV10's static polarisabilities and the far atoms' potentials.", "lab_check_and_known_error": "This kind missed its lab check for levels, sites and ionisation energies, and passed it for the type of doping. The levels were measured by tunnelling in Mo and W dichalcogenides on substrates, while these sheets are free, and are themselves uncertain by 0.1 to 0.35 eV. With spin–orbit shifts added, HSE06's one-electron levels missed 21 measured depths by 0.30 eV on average (14% of the gap, against a mark of 10%), mostly by being shallower, and ordered 87% of clearly different pairs rightly. Its charge transition levels missed 12 by 0.29 eV (15%), the screened hybrid's by 0.27 (14%), and both ordered only 55% rightly. HSE06 had the measured type of doping in 24 of 26 cases, and the site, shape or spin in 10 of 14, some of them measured on thicker crystals, and two hosts' ionisation energies missed by 3% on average. Before doubtful measurements were set aside those were 25 of 29, 10 of 15 and, for three hosts, 6%. No formation energy was checked against a measurement. In r²SCAN+rVV10, and mostly in Mo and W dichalcogenides, a cell about twice as large moved formation energies and levels by 0.02 eV on average (under 1% of the mean energy or gap), though a shallow carrier's can move by 0.2. In that functional VASP repeated 49 formation energies to 0.02 eV on average (0.7% of their mean size), and 99 levels to under 0.01 eV (0.3% of the gap). In 59 cases from across this kind, a search with three times the starts found an HSE06 state that was over 0.1 eV lower (4% of a typical gap) at 10 of 195 charges, by up to 0.85 eV, though at none in a Mo or W dichalcogenide.", "definitions": "A defect counts as named while its guests stay near their sites and no other atom leaves its own by most of a bond. Other defects of the same atoms, such as swaps, weren't searched in full. Charge transition levels are thermodynamic, between the lowest shapes and spins found at each charge, and include the weakly screened energy of charging a sheet in vacuum. Of the band gaps, only the screened hybrid's and G₀W₀'s have that energy too, so a level just beyond another method's edge (a negative depth) can be inside a free sheet's gap. The screened hybrid's depths can be a few tenths of an eV too large, as its gap is mostly wider than G₀W₀'s and lacks spin–orbit coupling. A substrate or a dielectric would narrow the gap, and make donors and acceptors shallower. A carrier spreads over the cell if its mean weight on the outer half of the atoms is over 60% of that on all. A charge that is only such a carrier isn't counted, and a method that doesn't hold a charge has no value for its levels. A defect that is positive at mid-gap acts as a donor, and one that is negative as an acceptor, while a neutral one may still be a deep trap. There two charges are given where a level lies within 0.1 eV, and a neutral defect's spread carrier counts as given up. The screening length is 2π times the in-plane polarisability. One-electron levels are Kohn–Sham eigenvalues above that method's valence band, aligned by the far atoms with no charge correction. They're among the ten bands on either side of the last filled one, less those that spread over the cell. Without spin or spin–orbit coupling each holds two electrons. HSE06's solid reservoirs have r²SCAN+rVV10's cells, which are scaled to its own minimum unless they hold layers, chains or molecules. In a limit that is rich in one of the host's elements, the monolayer sets the other's, and no further compound is considered. A method in which the monolayer is unstable against its elements has no such limits. Heights count from the bent sheet, and nearest atoms are in Å from the defect's middle, with z along the normal. Moments are Hirshfeld's. A small v is a vacancy.", "notes": ["In HSE06 the level to the charge +2 lies well inside the valence band, and isn't listed.", "In HSE06 the level to the charge -2 lies well inside the conduction band, and isn't listed.", "In the screened hybrid the charge +1 is stable over less than 0.15 eV, which is within the method's error.", "In HSE06 the charge -1 is stable over less than 0.15 eV, which is within the method's error."], "host_values": {"lattice_constants_Å": {"HSE06": [3.285], "r²SCAN+rVV10": [3.297], "rev-vdW-DF2": [3.3]}, "bonds_in_HSE06_Å": {"W–S": [2.43]}, "band_gap_eV": {"HSE06": 1.38, "screened hybrid": 1.91, "r²SCAN+rVV10": 1.02, "rev-vdW-DF2": 1.01, "r²SCAN+rVV10 with spin–orbit coupling": 0.99}, "valence_band_from_the_vacuum_eV": {"HSE06": -5.89, "screened hybrid": -6.17, "r²SCAN+rVV10": -5.69, "rev-vdW-DF2": -5.74, "r²SCAN+rVV10 with spin–orbit coupling": -5.67}, "static_screening_length_in_r²SCAN+rVV10_Å": 41.2, "formation_energy_eV_per_formula_unit": {"HSE06": -2.58, "r²SCAN+rVV10": -2.39, "rev-vdW-DF2": -2.34}}, "formation_energy_when_neutral_eV": {"from α-S and bcc W": {"HSE06": 5.66, "r²SCAN+rVV10": 5.08, "rev-vdW-DF2": 4.77}, "W-rich": {"HSE06": 6.95, "r²SCAN+rVV10": 6.28, "rev-vdW-DF2": 5.94}, "S-rich": {"HSE06": 3.08, "r²SCAN+rVV10": 2.69, "rev-vdW-DF2": 2.42}}, "charge_with_the_Fermi_level_at_mid_gap": {"HSE06": "0", "screened hybrid": "0", "r²SCAN+rVV10": "0", "rev-vdW-DF2": "0"}, "charges_stable_within_the_gap": {"HSE06": [0, -1], "screened hybrid": [1, 0, -1]}, "charge_transition_levels": [{"transition": "(+1/0)", "from_the_vacuum_eV": {"HSE06": -6.09, "screened hybrid": -6.11, "r²SCAN+rVV10": -6.12, "r²SCAN+rVV10 with spin–orbit coupling": -6.07}, "above_the_valence_band_eV": {"HSE06": -0.2, "screened hybrid": 0.06, "r²SCAN+rVV10": -0.43, "r²SCAN+rVV10 with spin–orbit coupling": -0.4}, "below_the_conduction_band_eV": {"HSE06": 1.58, "screened hybrid": 1.85, "r²SCAN+rVV10": 1.44, "r²SCAN+rVV10 with spin–orbit coupling": 1.38}}, {"transition": "(0/-1)", "from_the_vacuum_eV": {"HSE06": -4.56, "screened hybrid": -4.58, "r²SCAN+rVV10": -4.57, "rev-vdW-DF2": -4.6, "r²SCAN+rVV10 with spin–orbit coupling": -4.57}, "above_the_valence_band_eV": {"HSE06": 1.33, "screened hybrid": 1.59, "r²SCAN+rVV10": 1.12, "rev-vdW-DF2": 1.14, "r²SCAN+rVV10 with spin–orbit coupling": 1.11}, "below_the_conduction_band_eV": {"HSE06": 0.05, "screened hybrid": 0.32, "r²SCAN+rVV10": -0.11, "rev-vdW-DF2": -0.13, "r²SCAN+rVV10 with spin–orbit coupling": -0.12}}], "agreement_of_the_methods": "HSE06, r²SCAN+rVV10 and rev-vdW-DF2 agree on the sign of the formation energy from the elements, and span 0.89 eV, or 16% of the largest. HSE06, screened hybrid, r²SCAN+rVV10 and rev-vdW-DF2 agree on its charge at mid-gap. From the vacuum, the 3 functionals' (+1/0) levels span 0.03 eV, or 2% of HSE06's gap. From the vacuum, the 4 functionals' (0/-1) levels span 0.04 eV, or 3% of HSE06's gap.", "states": [{"charge": 1, "method": "HSE06", "net_spin_μB": 1, "structure": "One S lies 0.89 Å sideways from a site of W, with 4 S at 2.34 Å and 2 W at 2.67 Å. From it, that site's other neighbours are 2 S at 3.42 Å.", "largest_moments_μB": ["W 0.22", "W 0.21", "W 0.19", "W 0.18"], "Bader_charges_e": ["S +0.07"], "one_electron_levels_in_the_gap_eV": {"HSE06": ["0.84: up, empty, 51% on W, 49% on S", "1.13: up, empty, 75% on W, 25% on S", "0.34: down, empty, 67% on W, 34% on S", "1.21: down, empty, 61% on W, 39% on S"], "r²SCAN+rVV10 with spin–orbit coupling": ["0.54: empty", "0.75: empty", "0.79: empty"]}, "charge_correction_eV": 0.72, "nearest_atoms": ["S 0.00 0.00 0.00", "S 1.00 -1.47 1.51", "S 1.01 -1.47 -1.51", "S -0.78 1.62 1.51", "S -0.78 1.62 -1.51", "S -2.65 -1.53 1.54", "S -2.65 -1.53 -1.54", "W 2.63 -0.45 0.00", "W 0.92 2.51 0.00", "S 2.57 1.49 1.52", "S 2.57 1.49 -1.52", "W -2.41 2.52 0.00", "W 0.97 -3.34 0.00", "W -4.17 -0.55 0.00", "W -2.57 -3.32 0.00"]}, {"charge": 0, "method": "HSE06", "net_spin_μB": 0, "structure": "One S lies 0.96 Å sideways from a site of W, with 4 S at 2.36 Å and 2 W at 2.62 Å. From it, that site's other neighbours are 2 S at 3.44 Å.", "Bader_charges_e": ["S +0.02"], "one_electron_levels_in_the_gap_eV": {"HSE06": ["1.15: empty, 56% on W, 44% on S"], "r²SCAN+rVV10 with spin–orbit coupling": ["0.77 (×2): empty"]}, "nearest_atoms": ["S 0.00 0.00 0.00", "S 0.95 -1.54 1.51", "S 0.96 -1.54 -1.51", "S -0.86 1.60 1.51", "S -0.86 1.61 -1.51", "S -2.67 -1.54 1.52", "S -2.67 -1.54 -1.52", "W 2.57 -0.52 0.00", "W 0.83 2.49 0.00", "S 2.49 1.44 1.51", "S 2.49 1.44 -1.51", "W -4.20 -0.57 0.00", "W -2.59 -3.35 0.00", "W -2.48 2.47 0.00", "W 0.90 -3.38 0.00"]}, {"charge": -1, "method": "HSE06", "net_spin_μB": 1, "structure": "One S lies 0.93 Å sideways from a site of W, with 4 S at 2.35 Å and 2 W at 2.63 Å. From it, that site's other neighbours are 2 S at 3.41 Å.", "largest_moments_μB": ["W 0.36", "W 0.36", "S 0.06", "S 0.06"], "Bader_charges_e": ["S +0.07"], "one_electron_levels_in_the_gap_eV": {"HSE06": ["0.78: up, filled, 52% on W, 48% on S", "0.26: down, filled, 66% on W, 34% on S"], "r²SCAN+rVV10 with spin–orbit coupling": ["0.14: filled", "0.73: filled"]}, "charge_correction_eV": 0.71, "nearest_atoms": ["S 0.00 0.00 0.00", "S 0.97 -1.51 1.52", "S 0.97 -1.51 -1.53", "S -0.82 1.60 1.52", "S -0.82 1.61 -1.53", "S -2.64 -1.52 1.53", "S -2.64 -1.52 -1.53", "W 2.58 -0.51 0.00", "W 0.84 2.50 0.00", "S 2.51 1.45 1.51", "S 2.51 1.45 -1.51", "W -4.18 -0.54 0.00", "W -2.56 -3.35 0.00", "W -2.47 2.48 0.00", "W 0.91 -3.38 0.00"]}], "lowest_neutral_shapes_of_the_search": [{"method": "r²SCAN+rVV10, roughly, in the small cell", "above_the_lowest_eV": 0.0, "net_spin_μB": 0, "structure": "One S lies 0.90 Å sideways from a site of W, with 4 S at 2.35 (×2) and 2.37 (×2) Å and 2 W at 2.65 Å. From it, that site's other neighbours are 2 S at 3.37 Å."}, {"method": "r²SCAN+rVV10, roughly, in the small cell", "above_the_lowest_eV": 1.39, "net_spin_μB": 0, "structure": "One S lies 0.99 Å sideways from a site of W, with 4 S at 2.35 (×2) and 2.41 (×2) Å and 2 W at 2.58 and 2.61 Å. From it, that site's other neighbours are 2 S at 2.95 and 3.01 Å. Of the host's atoms, these have drawn together: S–S from 3.04 to 2.07 Å."}], "run_times": ["r²SCAN+rVV10 single point in our DFT code (48 atoms): 14 s on 4 vCPUs (AMD EPYC).", "r²SCAN+rVV10 rough relaxations of the search, up to eight in turn, in our DFT code, 16 runs (48 atoms): 41 to 968 s each on 4 vCPUs (AMD EPYC, Intel Xeon).", "relaxations with a learned potential, and not DFT (48 atoms): 6 s on one shared H100.", "relaxations with the learned potential PET-MAD, and not DFT (48 atoms): 74 s on 16 vCPUs (Intel Xeon).", "r²SCAN+rVV10 single point in our DFT code, 7 runs (108 atoms): 21 to 64 s each on 16 vCPUs (AMD EPYC, Intel Xeon).", "r²SCAN+rVV10 relaxation in our DFT code, 9 runs (108 atoms): 45 to 329 s each on 16 vCPUs (AMD EPYC, Intel Xeon, Intel Xeon 6975P-C, Intel Xeon Platinum 8488C).", "HSE06 single point in our DFT code (108 atoms): 100 s on 16 vCPUs (AMD EPYC).", "HSE06 relaxation in our DFT code, 3 runs (108 atoms): 147 to 415 s each on 16 vCPUs (AMD EPYC, Intel Xeon).", "HSE06 relaxation in our DFT code, 2 runs (108 atoms): 13 to 14 s each on one H100.", "HSE06 search for a lower electronic state in our DFT code, 2 runs (108 atoms): 85 to 108 s each on one H100.", "r²SCAN+rVV10 search for a lower electronic state in our DFT code, 6 runs (108 atoms): 177 to 897 s each on 16 vCPUs (AMD EPYC, Intel Xeon).", "screened hybrid single point in our DFT code (108 atoms): 735 s on 16 vCPUs (AMD EPYC).", "screened hybrid single point with a search for a lower electronic state in our DFT code, 4 runs (108 atoms): 29 to 83 s each on one H100.", "rev-vdW-DF2 single point in our DFT code (108 atoms): 43 s on 16 vCPUs (Intel Xeon).", "rev-vdW-DF2 relaxation with a search for a lower electronic state in our DFT code, 5 runs (108 atoms): 43 to 381 s each on 16 vCPUs (AMD EPYC, Intel Xeon, Intel Xeon 6975P-C).", "r²SCAN+rVV10 spin–orbit single point in our DFT code (108 atoms): 14 s on one H100.", "r²SCAN+rVV10 spin–orbit single point with a search for a lower electronic state in our DFT code, 5 runs (108 atoms): 16 to 61 s each on one H100.", "HSE06 search for a lower electronic state in our DFT code, 3 runs (108 atoms): 767 to 2,403 s each on 16 vCPUs (AMD EPYC 9755, AMD EPYC 9R45).", "screened hybrid single point with a search for a lower electronic state in our DFT code (108 atoms): 7,000 s on 16 vCPUs (AMD EPYC 9755)."]}